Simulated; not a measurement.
{"material": "Pb on AlSb(001)", "family": "semiconductors under one contact", "design": {"semiconductor": "AlSb", "face": "(001)", "contact": "Pb"}, "name": "Pb on AlSb(001)", "semiconductor": "AlSb", "semiconductor_face": "(001)", "contact": "Pb", "contact_structure": "fcc", "contact_space_group": "Fm-3m", "spin": "none, so any magnetic order is left out", "terminating_element": null, "segregated_element": null, "method": "Periodic cells of alternating semiconductor and contact, each with two interfaces and its own orientation of the contact, which takes the strain. The learned potential PET-MAD chose each cell's endings and arrangement. Our DFT code then relaxed all but the semiconductor's middle in r²SCAN (PAW, 480 eV). A barrier joins r²SCAN's Fermi level to the bulk's HSE06 band edges through the electrostatic potential in that middle, with spin–orbit coupling in the valence edge. It and the interface energy are means of the cell's two interfaces. The interface energy is against the bulk semiconductor and the strained contact, whose strain energy is the learned potential's, at the chemical potentials given, which are in the middle of any range that is left free, and against the pure element for any added atoms. That with no reservoir has each cell at the potentials that favour it least, of those that the two crystals allow. A relaxation has settled once its forces are under 0.12 eV/Å and the next step promises under 0.03 eV, or once they are under 0.35 eV/Å and two steps have gained under 0.03 eV.", "check_against_measurements": {"summary": "The calculated electron barriers were compared with 84 published values, for cleanly laid metals and a few silicides on 16 semiconductors, and their difference between two semiconductors under one contact was 0.42 eV off (root mean square), or 0.38 eV without two partly finished cases. Diamond, SiC, GaN and ZnO were then set aside, as their barriers had been 0.6 to 1.2 eV off in separate checks of changing the contact, and on the other eleven it was 0.30 eV off, against 0.58 eV for predicting none, with barriers that were 0.16 eV too low on average, and nearly 0.4 eV on ZnS, ZnTe and CdTe. The difference between two contacts on one III–V crystal was worse than predicting none, and so was that between two nitrides or other such compounds on Si or Ge. On Ge, counting a later comparison, six of the seven contacts that were calculated under 0.35 eV measure 0.49 to 0.60. The ordered alloys, InAs, GaSb, AlSb, AlP, BP, BAs, BeTe, CdSe, the polar faces of CdS, compound contacts on any of these but Si and Ge, hole barriers, interface energies and the effect of changing the face are unchecked.", "properties": {"electron barrier": {"bar": "missed, with an error in a change of 0.42 eV, against a bar of 0.40 and 1.50 for predicting no change, once two partly finished cases are counted", "least_change_taken_as_resolved": "0.45 eV"}}, "failed": {"a barrier's change between two contacts on one III–V crystal": "an error in a change of 0.22 eV, against a bar of 0.40 and 0.17 for predicting no change", "a barrier's change between two nitrides or other such compounds on Si or Ge": "an error in a change of 0.36 eV, against a bar of 0.40 and 0.26 for predicting no change"}}, "notes": ["every interface is clean and at 0 K; the search lets the outer 3 to 4 Å of each crystal mix, which for a reactive metal can take up most or all of the contact, as that may be only 11 Å thick", "the search is short and can miss the lowest arrangement, and the barriers have no image lowering or band bending", "the k-mesh is shifted to leave out the zone's centre, so states at a band's very edge aren't sampled; a negative barrier means that the Fermi level lies in the band, and its size is rough", "VASP supplied the band edges' small steps from the k-mesh to the true extrema, and the spin–orbit shift"], "caution": "Some of these results are doubtful; see the notes after them.", "electron_barrier_eV": 1.19, "hole_barrier_eV": 0.38, "hse06_band_gap_eV": 1.57, "interface_energy_J_per_m2": 0.45, "interface_energy_with_no_reservoir_J_per_m2": 0.57, "values_are": "means over the cells", "cells_without_a_result": 0, "barrier_standard_error_eV": 0.08, "barrier_standard_error_is": "from the 0.14 eV by which such a contact's cells usually scatter", "chemical_potentials_against_the_elements_eV": {"Al": -0.27, "Sb": -0.27, "Pb": 0.0}, "cells": [{"contact_face": "(100)", "contact_strains_percent": [-2.2, -2.2], "area_angstrom2": 95.5, "formula": "Al40Pb46Sb45", "electron_barrier_eV": 1.23, "hole_barrier_eV": 0.34, "interface_energy_J_per_m2": 0.46, "k_mesh": [4, 4, 1], "largest_force_eV_per_angstrom": 0.063, "relaxation_settled": true, "thickest_mixed_layer_angstrom": 0.0, "contact_atoms": 46, "contact_atoms_over_3.6_angstrom_from_the_semiconductors": 36, "structure_from_the_learned_potential": {"lattice_angstrom": [[4.37, 8.74, 0.0], [-8.74, 4.37, 0.0], [1.059, -5.34, 43.21]], "species": ["Pb", "Pb", "Pb", "Pb", "Pb", "Pb", "Pb", "Pb", "Pb", "Pb", "Pb", "Pb", "Pb", "Pb", "Pb", "Sb", "Sb", "Sb", "Sb", "Sb", "Al", "Al", "Al", "Al", "Al", "Sb", "Sb", "Sb", "Sb", "Sb", "Al", "Al", "Al", "Al", "Al", "Sb", "Sb", "Sb", "Sb", "Sb", "Al", "Al", "Al", "Al", "Al", "Sb", "Sb", "Sb", "Sb", "Sb", "Al", "Al", "Al", "Al", "Al", "Sb", "Sb", "Sb", "Sb", "Sb", "Al", "Al", "Al", "Al", "Al", "Sb", "Sb", "Sb", "Sb", "Sb", "Al", "Al", "Al", "Al", "Al", "Sb", "Sb", "Sb", "Sb", "Sb", "Al", "Al", "Al", "Al", "Al", "Sb", "Sb", "Sb", "Sb", "Sb", "Al", "Al", "Al", "Al", "Al", "Sb", "Sb", "Sb", "Sb", "Sb", "Pb", "Pb", "Pb", "Pb", "Pb", "Pb", "Pb", "Pb", "Pb", "Pb", "Pb", "Pb", "Pb", "Pb", "Pb", "Pb", "Pb", "Pb", "Pb", "Pb", "Pb", "Pb", "Pb", "Pb", "Pb", "Pb", "Pb", "Pb", "Pb", "Pb", "Pb"], "cartesian_positions_angstrom": [[-0.562, 7.09, -18.676], [-7.246, 5.008, -18.485], [-4.065, 6.165, -18.63], [2.628, 8.285, -18.483], [-5.061, 9.419, -18.51], [0.398, 3.847, -18.48], [-2.88, 2.806, -18.499], [-1.789, 10.477, -18.515], [-2.054, 8.27, -16.149], [-2.306, 5.045, -16.181], [4.372, 8.75, -15.134], [-4.934, 8.763, -15.009], [0.554, 4.358, -15.014], [0.823, 8.76, -15.04], [-5.18, 4.359, -15.072], [0.006, 10.939, -13.198], [-4.456, 6.518, -13.144], [-4.378, 10.952, -13.117], [0.084, 6.595, -13.137], [0.001, 2.178, -13.117], [-2.189, 6.559, -11.688], [-2.157, 10.853, -11.635], [-2.215, 2.267, -11.626], [-6.578, 6.535, -11.547], [2.205, 6.58, -11.541], [-6.555, 4.313, -10.067], [2.184, 8.805, -10.064], [-2.176, 4.421, -10.063], [-2.193, 8.701, -10.067], [2.187, 4.372, -10.021], [-4.373, 4.368, -8.517], [-0.0, 8.746, -8.516], [4.37, 8.742, -8.511], [-0.002, 4.386, -8.49], [-4.367, 8.728, -8.492], [-4.369, 2.187, -6.962], [-4.369, 6.542, -6.952], [-4.37, 10.926, -6.959], [0.002, 2.188, -6.959], [0.001, 6.571, -6.952], [2.185, 6.555, -5.408], [-2.185, 2.185, -5.408], [-2.185, 6.555, -5.408], [-2.185, 10.925, -5.408], [-6.555, 6.555, -5.408], [2.185, 8.74, -3.863], [-2.185, 4.37, -3.863], [-2.185, 8.74, -3.863], [-6.555, 4.37, -3.863], [2.185, 4.37, -3.863], [-4.37, 8.74, -2.318], [0.0, 0.0, -2.318], [0.0, 4.37, -2.318], [0.0, 8.74, -2.318], [-4.37, 4.37, -2.318], [-4.37, 10.925, -0.772], [0.0, 2.185, -0.772], [0.0, 6.555, -0.772], [-4.37, 2.185, -0.772], [-4.37, 6.555, -0.772], [-2.185, 6.555, 0.772], [-2.185, 10.925, 0.772], [-6.555, 6.555, 0.772], [2.185, 6.555, 0.772], [-2.185, 2.185, 0.772], [-2.185, 8.74, 2.318], [-6.555, 4.37, 2.318], [2.185, 4.37, 2.318], [2.185, 8.74, 2.318], [-2.185, 4.37, 2.318], [0.0, 4.37, 3.863], [0.0, 8.74, 3.863], [-4.37, 4.37, 3.863], [-4.37, 8.74, 3.863], [-4.37, 13.11, 3.863], [0.0, 6.555, 5.408], [-4.37, 2.185, 5.408], [-4.37, 6.555, 5.408], [-4.37, 10.925, 5.408], [0.0, 2.185, 5.408], [-6.557, 6.554, 6.96], [2.184, 6.553, 6.962], [-2.192, 2.178, 6.947], [-2.18, 6.556, 6.945], [-2.186, 10.923, 6.96], [-2.185, 4.367, 8.473], [-6.616, 4.365, 8.508], [-6.496, 8.741, 8.512], [2.146, 8.744, 8.521], [-2.138, 8.73, 8.513], [-4.396, 4.38, 9.987], [0.02, 4.339, 9.991], [4.301, 8.703, 10.08], [-4.293, 8.759, 10.07], [0.001, 8.734, 10.135], [-4.386, 6.54, 11.557], [0.012, 2.181, 11.57], [-4.412, 2.263, 11.59], [0.042, 6.462, 11.587], [-4.355, 10.912, 11.645], [-2.195, 11.739, 13.505], [2.214, 5.73, 13.495], [-2.176, 2.718, 13.467], [-2.206, 5.968, 13.441], [-6.551, 6.631, 13.573], [1.543, 8.579, 14.556], [-1.683, 8.847, 14.648], [-3.975, 9.48, 16.921], [3.66, 8.404, 16.988], [-2.955, 6.212, 16.902], [-1.739, 2.92, 16.962], [-6.197, 5.142, 16.928], [1.469, 4.008, 16.98], [0.289, 7.224, 17.14], [-0.619, 10.693, 17.074], [0.406, 1.829, 19.444], [-2.874, 11.649, 19.437], [-3.969, 4.103, 19.515], [1.49, 9.489, 19.456], [2.572, 6.214, 19.476], [-5.101, 7.312, 19.398], [-1.854, 8.407, 19.428], [-0.731, 5.033, 19.527], [3.646, 8.368, 22.225], [-4.018, 9.476, 22.248], [-0.798, 10.597, 22.111], [0.405, 7.33, 22.187], [1.449, 4.021, 22.187], [-6.082, 5.11, 22.13], [-2.884, 6.258, 22.253], [-1.815, 2.967, 22.243]]}, "structure_relaxed_in_r2scan": {"lattice_angstrom": [[4.37, 8.74, 0.0], [-8.74, 4.37, 0.0], [1.077, -5.377, 43.314]], "species": ["Pb", "Pb", "Pb", "Pb", "Pb", "Pb", "Pb", "Pb", "Pb", "Pb", "Pb", "Pb", "Pb", "Pb", "Pb", "Sb", "Sb", "Sb", "Sb", "Sb", "Al", "Al", "Al", "Al", "Al", "Sb", "Sb", "Sb", "Sb", "Sb", "Al", "Al", "Al", "Al", "Al", "Sb", "Sb", "Sb", "Sb", "Sb", "Al", "Al", "Al", "Al", "Al", "Sb", "Sb", "Sb", "Sb", "Sb", "Al", "Al", "Al", "Al", "Al", "Sb", "Sb", "Sb", "Sb", "Sb", "Al", "Al", "Al", "Al", "Al", "Sb", "Sb", "Sb", "Sb", "Sb", "Al", "Al", "Al", "Al", "Al", "Sb", "Sb", "Sb", "Sb", "Sb", "Al", "Al", "Al", "Al", "Al", "Sb", "Sb", "Sb", "Sb", "Sb", "Al", "Al", "Al", "Al", "Al", "Sb", "Sb", "Sb", "Sb", "Sb", "Pb", "Pb", "Pb", "Pb", "Pb", "Pb", "Pb", "Pb", "Pb", "Pb", "Pb", "Pb", "Pb", "Pb", "Pb", "Pb", "Pb", "Pb", "Pb", "Pb", "Pb", "Pb", "Pb", "Pb", "Pb", "Pb", "Pb", "Pb", "Pb", "Pb", "Pb"], "cartesian_positions_angstrom": [[-0.403, 7.001, -18.553], [-7.222, 5.072, -18.595], [-4.063, 6.221, -18.551], [2.691, 8.269, -18.5], [-5.042, 9.463, -18.442], [0.387, 3.86, -18.291], [-2.84, 2.824, -18.456], [-1.821, 10.5, -18.591], [-2.124, 8.277, -16.242], [-2.25, 5.036, -16.146], [4.36, 8.741, -15.128], [-4.976, 8.766, -14.959], [0.579, 4.323, -14.908], [0.81, 8.746, -15.068], [-5.186, 4.35, -15.084], [-0.004, 10.925, -13.199], [-4.446, 6.5, -13.134], [-4.377, 10.96, -13.093], [0.062, 6.611, -13.119], [-0.014, 2.123, -13.065], [-2.196, 6.557, -11.659], [-2.154, 10.863, -11.617], [-2.236, 2.246, -11.602], [-6.569, 6.527, -11.535], [2.196, 6.578, -11.537], [-6.551, 4.314, -10.046], [2.173, 8.79, -10.043], [-2.181, 4.41, -10.051], [-2.198, 8.705, -10.054], [2.182, 4.369, -10.023], [-4.37, 4.37, -8.503], [-0.009, 8.738, -8.503], [4.367, 8.74, -8.505], [-0.003, 4.38, -8.492], [-4.373, 8.731, -8.491], [-4.371, 2.184, -6.956], [-4.371, 6.549, -6.949], [-4.372, 10.925, -6.956], [0.001, 2.186, -6.956], [-0.001, 6.561, -6.948], [2.185, 6.555, -5.408], [-2.185, 2.185, -5.408], [-2.185, 6.555, -5.408], [-2.185, 10.925, -5.408], [-6.555, 6.555, -5.408], [2.185, 8.74, -3.863], [-2.185, 4.37, -3.863], [-2.185, 8.74, -3.863], [-6.555, 4.37, -3.863], [2.185, 4.37, -3.863], [-4.37, 8.74, -2.318], [0.0, 0.0, -2.318], [0.0, 4.37, -2.318], [0.0, 8.74, -2.318], [-4.37, 4.37, -2.318], [-4.37, 10.925, -0.772], [0.0, 2.185, -0.772], [0.0, 6.555, -0.772], [-4.37, 2.185, -0.772], [-4.37, 6.555, -0.772], [-2.185, 6.555, 0.772], [-2.185, 10.925, 0.772], [-6.555, 6.555, 0.772], [2.185, 6.555, 0.772], [-2.185, 2.185, 0.772], [-2.185, 8.74, 2.318], [-6.555, 4.37, 2.318], [2.185, 4.37, 2.318], [2.185, 8.74, 2.318], [-2.185, 4.37, 2.318], [0.0, 4.37, 3.863], [0.0, 8.74, 3.863], [-4.37, 4.37, 3.863], [-4.37, 8.74, 3.863], [-4.37, 13.11, 3.863], [0.0, 6.555, 5.408], [-4.37, 2.185, 5.408], [-4.37, 6.555, 5.408], [-4.37, 10.925, 5.408], [0.0, 2.185, 5.408], [-6.556, 6.554, 6.956], [2.182, 6.558, 6.958], [-2.19, 2.179, 6.947], [-2.181, 6.553, 6.946], [-2.185, 10.922, 6.951], [-2.196, 4.365, 8.472], [-6.617, 4.36, 8.495], [-6.514, 8.744, 8.498], [2.151, 8.746, 8.513], [-2.148, 8.734, 8.496], [-4.408, 4.366, 9.983], [0.009, 4.34, 9.987], [4.311, 8.695, 10.076], [-4.309, 8.773, 10.046], [-0.006, 8.742, 10.106], [-4.424, 6.553, 11.507], [0.028, 2.179, 11.556], [-4.418, 2.247, 11.585], [0.037, 6.479, 11.556], [-4.365, 10.904, 11.645], [-2.198, 11.755, 13.512], [2.178, 5.774, 13.5], [-2.166, 2.739, 13.438], [-2.239, 5.93, 13.356], [-6.541, 6.759, 13.559], [1.594, 8.634, 14.652], [-1.666, 8.782, 14.616], [-3.926, 9.502, 16.907], [3.654, 8.376, 17.073], [-3.003, 6.175, 16.696], [-1.721, 3.003, 17.031], [-6.161, 5.187, 16.82], [1.487, 4.014, 16.997], [0.154, 7.111, 17.006], [-0.584, 10.837, 16.885], [0.39, 1.749, 19.509], [-2.709, 11.601, 19.372], [-3.932, 4.134, 19.532], [1.453, 9.483, 19.529], [2.526, 6.21, 19.439], [-5.018, 7.321, 19.256], [-1.771, 8.367, 19.395], [-0.602, 4.944, 19.615], [3.637, 8.489, 22.399], [-4.081, 9.595, 22.425], [-0.904, 10.577, 22.048], [0.449, 7.389, 22.229], [1.372, 3.946, 22.36], [-5.991, 5.152, 22.199], [-2.861, 6.235, 22.308], [-1.897, 2.95, 22.238]]}}, {"contact_face": "(111)", "contact_strains_percent": [1.0, -2.8], "area_angstrom2": 95.5, "formula": "Al35Pb37Sb40", "electron_barrier_eV": 1.18, "hole_barrier_eV": 0.39, "interface_energy_J_per_m2": 0.42, "k_mesh": [4, 2, 1], "largest_force_eV_per_angstrom": 0.095, "relaxation_settled": true, "thickest_mixed_layer_angstrom": 0.0, "contact_atoms": 37, "contact_atoms_over_3.6_angstrom_from_the_semiconductors": 27, "structure_from_the_learned_potential": {"lattice_angstrom": [[4.37, 4.37, 0.0], [-13.11, 8.74, 0.0], [3.859, -2.532, 37.064]], "species": ["Pb", "Pb", "Pb", "Pb", "Pb", "Pb", "Pb", "Pb", "Pb", "Pb", "Pb", "Pb", "Pb", "Pb", "Sb", "Sb", "Sb", "Sb", "Sb", "Al", "Al", "Al", "Al", "Al", "Sb", "Sb", "Sb", "Sb", "Sb", "Al", "Al", "Al", "Al", "Al", "Sb", "Sb", "Sb", "Sb", "Sb", "Al", "Al", "Al", "Al", "Al", "Sb", "Sb", "Sb", "Sb", "Sb", "Al", "Al", "Al", "Al", "Al", "Sb", "Sb", "Sb", "Sb", "Sb", "Al", "Al", "Al", "Al", "Al", "Sb", "Sb", "Sb", "Sb", "Sb", "Al", "Al", "Al", "Al", "Al", "Sb", "Sb", "Sb", "Sb", "Sb", "Al", "Al", "Al", "Al", "Al", "Sb", "Sb", "Sb", "Sb", "Sb", "Pb", "Pb", "Pb", "Pb", "Pb", "Pb", "Pb", "Pb", "Pb", "Pb", "Pb", "Pb", "Pb", "Pb", "Pb", "Pb", "Pb", "Pb", "Pb", "Pb", "Pb", "Pb", "Pb"], "cartesian_positions_angstrom": [[-0.951, 5.337, -15.01], [-9.237, 9.183, -14.989], [-4.38, 4.37, -14.937], [-12.662, 8.281, -14.98], [-3.424, 7.768, -14.89], [-6.912, 6.752, -14.744], [1.374, 2.88, -14.785], [-5.828, 10.189, -14.816], [-1.922, 1.923, -14.762], [-7.149, 10.919, -11.949], [-10.331, 10.942, -11.952], [-2.139, 6.562, -11.895], [-3.156, 2.189, -11.851], [-5.554, 6.55, -11.86], [-6.555, 8.706, -10.082], [2.179, 4.4, -10.072], [-10.928, 8.749, -10.067], [-6.519, 4.448, -10.006], [-2.227, 4.308, -10.003], [-8.738, 8.687, -8.533], [-4.389, 8.818, -8.531], [-0.006, 0.054, -8.529], [0.009, 4.296, -8.525], [-4.376, 4.375, -8.434], [0.001, 2.174, -6.924], [-8.74, 6.569, -6.927], [-8.739, 10.925, -7.011], [-0.001, 6.51, -6.966], [-4.367, 6.608, -6.965], [-6.555, 10.925, -5.408], [-2.185, 6.555, -5.408], [-6.555, 6.555, -5.408], [2.185, 2.185, -5.408], [-2.185, 2.185, -5.408], [-10.925, 8.74, -3.863], [-6.555, 4.37, -3.863], [-6.555, 8.74, -3.863], [2.185, 4.37, -3.863], [-2.185, 4.37, -3.863], [-4.37, 8.74, -2.318], [0.0, 4.37, -2.318], [-4.37, 4.37, -2.318], [-8.74, 8.74, -2.318], [-8.74, 13.11, -2.318], [-8.74, 6.555, -0.772], [0.0, 6.555, -0.772], [-4.37, 6.555, -0.772], [-8.74, 10.925, -0.772], [0.0, 2.185, -0.772], [-2.185, 6.555, 0.772], [2.185, 2.185, 0.772], [-2.185, 2.185, 0.772], [-6.555, 6.555, 0.772], [-6.555, 10.925, 0.772], [-6.555, 4.37, 2.318], [2.185, 4.37, 2.318], [-2.185, 4.37, 2.318], [-6.555, 8.74, 2.318], [-10.925, 8.74, 2.318], [0.0, 4.37, 3.863], [-8.74, 8.74, 3.863], [-8.74, 13.11, 3.863], [-4.37, 4.37, 3.863], [-4.37, 8.74, 3.863], [0.0, 6.555, 5.408], [-8.74, 10.925, 5.408], [0.0, 2.185, 5.408], [-4.37, 6.555, 5.408], [-8.74, 6.555, 5.408], [2.184, 2.185, 6.959], [-6.555, 6.51, 6.961], [-6.55, 10.954, 6.947], [-2.192, 2.156, 6.946], [-2.188, 6.599, 6.96], [-2.197, 4.373, 8.441], [-6.546, 8.736, 8.442], [-10.875, 8.749, 8.521], [2.138, 4.361, 8.522], [-6.559, 4.368, 8.595], [-8.739, 13.101, 9.992], [-4.455, 8.738, 10.08], [-8.65, 8.721, 10.067], [-0.093, 4.374, 10.063], [-4.292, 4.359, 10.075], [-0.078, 2.144, 11.552], [-8.656, 10.952, 11.557], [-4.373, 6.545, 11.61], [-8.776, 6.555, 11.618], [0.027, 6.541, 11.611], [2.179, 5.583, 13.403], [-10.922, 7.585, 13.384], [2.186, 2.244, 13.435], [-6.573, 5.955, 13.489], [-2.171, 7.153, 13.485], [-6.261, 10.608, 16.265], [-1.411, 5.783, 16.308], [-2.37, 2.478, 16.317], [-7.256, 7.273, 16.363], [-3.929, 8.182, 16.557], [0.948, 3.342, 16.561], [-9.641, 9.718, 16.436], [4.395, 4.326, 16.493], [-4.749, 4.845, 16.492], [-1.011, 3.822, 19.413], [2.39, 4.82, 19.297], [-3.41, 6.227, 19.291], [-0.04, 7.211, 19.273], [-5.877, 8.672, 19.37], [-6.833, 5.263, 19.273], [-8.269, 11.097, 19.245], [-9.273, 7.685, 19.257], [-11.676, 10.099, 19.304]]}, "structure_relaxed_in_r2scan": {"lattice_angstrom": [[4.37, 4.37, 0.0], [-13.11, 8.74, 0.0], [3.924, -2.38, 37.065]], "species": ["Pb", "Pb", "Pb", "Pb", "Pb", "Pb", "Pb", "Pb", "Pb", "Pb", "Pb", "Pb", "Pb", "Pb", "Sb", "Sb", "Sb", "Sb", "Sb", "Al", "Al", "Al", "Al", "Al", "Sb", "Sb", "Sb", "Sb", "Sb", "Al", "Al", "Al", "Al", "Al", "Sb", "Sb", "Sb", "Sb", "Sb", "Al", "Al", "Al", "Al", "Al", "Sb", "Sb", "Sb", "Sb", "Sb", "Al", "Al", "Al", "Al", "Al", "Sb", "Sb", "Sb", "Sb", "Sb", "Al", "Al", "Al", "Al", "Al", "Sb", "Sb", "Sb", "Sb", "Sb", "Al", "Al", "Al", "Al", "Al", "Sb", "Sb", "Sb", "Sb", "Sb", "Al", "Al", "Al", "Al", "Al", "Sb", "Sb", "Sb", "Sb", "Sb", "Pb", "Pb", "Pb", "Pb", "Pb", "Pb", "Pb", "Pb", "Pb", "Pb", "Pb", "Pb", "Pb", "Pb", "Pb", "Pb", "Pb", "Pb", "Pb", "Pb", "Pb", "Pb", "Pb"], "cartesian_positions_angstrom": [[-0.926, 5.338, -14.919], [-9.188, 9.179, -14.94], [-4.359, 4.375, -14.994], [-12.682, 8.23, -15.013], [-3.445, 7.798, -14.986], [-6.883, 6.765, -14.822], [1.376, 2.845, -14.779], [-5.841, 10.239, -14.757], [-1.943, 1.956, -14.814], [-7.179, 10.925, -11.909], [-10.328, 10.953, -11.929], [-2.167, 6.566, -11.85], [-3.197, 2.183, -11.843], [-5.544, 6.557, -11.881], [-6.538, 8.7, -10.073], [2.18, 4.408, -10.055], [-10.925, 8.756, -10.044], [-6.52, 4.473, -9.985], [-2.218, 4.29, -9.986], [-8.731, 8.693, -8.525], [-4.378, 8.807, -8.512], [-0.001, 0.054, -8.513], [0.011, 4.305, -8.51], [-4.37, 4.375, -8.431], [0.001, 2.178, -6.918], [-8.744, 6.567, -6.924], [-8.737, 10.926, -7.0], [-0.004, 6.513, -6.956], [-4.365, 6.603, -6.954], [-6.555, 10.925, -5.408], [-2.185, 6.555, -5.408], [-6.555, 6.555, -5.408], [2.185, 2.185, -5.408], [-2.185, 2.185, -5.408], [-10.925, 8.74, -3.863], [-6.555, 4.37, -3.863], [-6.555, 8.74, -3.863], [2.185, 4.37, -3.863], [-2.185, 4.37, -3.863], [-4.37, 8.74, -2.318], [0.0, 4.37, -2.318], [-4.37, 4.37, -2.318], [-8.74, 8.74, -2.318], [-8.74, 13.11, -2.318], [-8.74, 6.555, -0.772], [0.0, 6.555, -0.772], [-4.37, 6.555, -0.772], [-8.74, 10.925, -0.772], [0.0, 2.185, -0.772], [-2.185, 6.555, 0.772], [2.185, 2.185, 0.772], [-2.185, 2.185, 0.772], [-6.555, 6.555, 0.772], [-6.555, 10.925, 0.772], [-6.555, 4.37, 2.318], [2.185, 4.37, 2.318], [-2.185, 4.37, 2.318], [-6.555, 8.74, 2.318], [-10.925, 8.74, 2.318], [0.0, 4.37, 3.863], [-8.74, 8.74, 3.863], [-8.74, 13.11, 3.863], [-4.37, 4.37, 3.863], [-4.37, 8.74, 3.863], [0.0, 6.555, 5.408], [-8.74, 10.925, 5.408], [0.0, 2.185, 5.408], [-4.37, 6.555, 5.408], [-8.74, 6.555, 5.408], [2.184, 2.181, 6.95], [-6.554, 6.516, 6.959], [-6.549, 10.944, 6.951], [-2.191, 2.16, 6.948], [-2.188, 6.594, 6.958], [-2.203, 4.376, 8.436], [-6.552, 8.729, 8.444], [-10.884, 8.752, 8.509], [2.138, 4.35, 8.503], [-6.559, 4.37, 8.581], [-8.747, 13.101, 9.985], [-4.448, 8.739, 10.07], [-8.67, 8.739, 10.053], [-0.085, 4.37, 10.036], [-4.299, 4.368, 10.07], [-0.119, 2.151, 11.518], [-8.632, 10.957, 11.554], [-4.368, 6.553, 11.608], [-8.809, 6.571, 11.593], [0.036, 6.532, 11.589], [2.168, 5.553, 13.414], [-10.919, 7.573, 13.458], [2.158, 2.192, 13.376], [-6.599, 5.926, 13.438], [-2.15, 7.142, 13.486], [-6.196, 10.626, 16.458], [-1.379, 5.768, 16.346], [-2.413, 2.398, 16.41], [-7.246, 7.2, 16.274], [-3.979, 8.151, 16.458], [0.932, 3.254, 16.427], [-9.542, 9.773, 16.45], [4.337, 4.338, 16.483], [-4.762, 4.926, 16.489], [-0.95, 3.874, 19.362], [2.422, 4.832, 19.3], [-3.438, 6.249, 19.32], [-0.02, 7.226, 19.223], [-5.858, 8.683, 19.361], [-6.788, 5.293, 19.301], [-8.331, 11.079, 19.266], [-9.26, 7.698, 19.257], [-11.678, 10.101, 19.322]]}}, {"contact_face": "(111)", "contact_strains_percent": [5.0, 1.0], "area_angstrom2": 57.3, "formula": "Al24Pb21Sb27", "electron_barrier_eV": 1.15, "hole_barrier_eV": 0.42, "interface_energy_J_per_m2": 0.48, "k_mesh": [4, 4, 1], "largest_force_eV_per_angstrom": 0.117, "relaxation_settled": true, "thickest_mixed_layer_angstrom": 0.0, "contact_atoms": 21, "contact_atoms_over_3.6_angstrom_from_the_semiconductors": 15, "structure_from_the_learned_potential": {"lattice_angstrom": [[4.37, 4.37, 0.0], [-8.74, 4.37, 0.0], [-0.371, 0.314, 39.487]], "species": ["Pb", "Pb", "Pb", "Pb", "Pb", "Pb", "Pb", "Pb", "Sb", "Sb", "Sb", "Al", "Al", "Al", "Sb", "Sb", "Sb", "Al", "Al", "Al", "Sb", "Sb", "Sb", "Al", "Al", "Al", "Sb", "Sb", "Sb", "Al", "Al", "Al", "Sb", "Sb", "Sb", "Al", "Al", "Al", "Sb", "Sb", "Sb", "Al", "Al", "Al", "Sb", "Sb", "Sb", "Al", "Al", "Al", "Sb", "Sb", "Sb", "Al", "Al", "Al", "Sb", "Sb", "Sb", "Pb", "Pb", "Pb", "Pb", "Pb", "Pb", "Pb", "Pb", "Pb", "Pb", "Pb", "Pb", "Pb"], "cartesian_positions_angstrom": [[1.264, 2.978, -17.849], [-1.377, 5.95, -17.775], [-2.27, 2.205, -17.786], [-4.961, 4.939, -17.672], [-8.245, 3.935, -17.764], [-0.004, 4.378, -14.998], [-3.389, 4.372, -14.971], [3.406, 4.378, -14.972], [-4.365, 6.56, -13.208], [-0.029, 2.114, -13.105], [-4.34, 2.272, -13.106], [-6.527, 6.465, -11.631], [-2.209, 6.656, -11.627], [-2.186, 2.189, -11.545], [2.188, 4.32, -10.082], [-2.186, 4.428, -10.082], [-6.553, 4.377, -9.99], [0.0, 4.373, -8.525], [4.342, 4.368, -8.491], [-4.342, 4.379, -8.49], [-4.369, 6.558, -6.944], [-0.007, 2.194, -6.961], [-4.361, 2.181, -6.961], [-2.185, 2.185, -5.408], [-2.185, 6.555, -5.408], [2.185, 2.185, -5.408], [-2.185, 4.37, -3.863], [-6.555, 4.37, -3.863], [2.185, 4.37, -3.863], [-8.74, 4.37, -2.318], [0.0, 4.37, -2.318], [-4.37, 4.37, -2.318], [0.0, 2.185, -0.772], [-4.37, 2.185, -0.772], [-4.37, 6.555, -0.772], [-2.185, 6.555, 0.772], [-6.555, 6.555, 0.772], [-2.185, 2.185, 0.772], [-6.555, 4.37, 2.318], [2.185, 4.37, 2.318], [-2.185, 4.37, 2.318], [0.0, 4.37, 3.863], [-4.37, 4.37, 3.863], [0.0, 0.0, 3.863], [-4.37, 2.185, 5.408], [-4.37, 6.555, 5.408], [0.0, 2.185, 5.408], [-6.556, 6.554, 6.965], [-2.19, 2.16, 6.949], [-2.182, 6.581, 6.949], [-2.18, 4.37, 8.449], [2.136, 4.366, 8.532], [-6.506, 4.374, 8.533], [4.369, 4.369, 10.002], [-4.276, 4.341, 10.079], [-0.088, 4.391, 10.086], [-4.291, 6.58, 11.556], [-0.075, 2.152, 11.567], [0.01, 6.554, 11.662], [-2.184, 7.532, 13.41], [-6.548, 6.549, 13.453], [-2.176, 1.216, 13.439], [-2.657, 2.677, 16.226], [-1.66, 5.962, 16.122], [-8.734, 4.294, 16.248], [-5.02, 5.186, 16.264], [0.769, 3.454, 16.302], [-3.272, 4.626, 19.178], [0.264, 5.421, 19.058], [-5.861, 7.193, 18.887], [-6.654, 3.632, 18.787], [-0.684, 1.872, 18.966]]}, "structure_relaxed_in_r2scan": {"lattice_angstrom": [[4.37, 4.37, 0.0], [-8.74, 4.37, 0.0], [-0.563, -0.106, 39.373]], "species": ["Pb", "Pb", "Pb", "Pb", "Pb", "Pb", "Pb", "Pb", "Sb", "Sb", "Sb", "Al", "Al", "Al", "Sb", "Sb", "Sb", "Al", "Al", "Al", "Sb", "Sb", "Sb", "Al", "Al", "Al", "Sb", "Sb", "Sb", "Al", "Al", "Al", "Sb", "Sb", "Sb", "Al", "Al", "Al", "Sb", "Sb", "Sb", "Al", "Al", "Al", "Sb", "Sb", "Sb", "Al", "Al", "Al", "Sb", "Sb", "Sb", "Al", "Al", "Al", "Sb", "Sb", "Sb", "Pb", "Pb", "Pb", "Pb", "Pb", "Pb", "Pb", "Pb", "Pb", "Pb", "Pb", "Pb", "Pb"], "cartesian_positions_angstrom": [[1.336, 2.889, -17.842], [-1.374, 6.352, -17.75], [-2.208, 1.811, -17.646], [-4.986, 5.208, -17.451], [-8.405, 4.063, -17.817], [-0.096, 4.359, -15.014], [-3.395, 4.392, -14.912], [3.413, 4.324, -14.935], [-4.368, 6.543, -13.117], [-0.005, 2.101, -13.098], [-4.361, 2.25, -13.095], [-6.543, 6.474, -11.582], [-2.191, 6.641, -11.584], [-2.185, 2.183, -11.564], [2.18, 4.334, -10.062], [-2.184, 4.407, -10.065], [-6.553, 4.371, -9.962], [-0.002, 4.37, -8.514], [4.342, 4.366, -8.481], [-4.34, 4.373, -8.479], [-4.37, 6.556, -6.94], [-0.008, 2.192, -6.954], [-4.363, 2.178, -6.953], [-2.185, 2.185, -5.408], [-2.185, 6.555, -5.408], [2.185, 2.185, -5.408], [-2.185, 4.37, -3.863], [-6.555, 4.37, -3.863], [2.185, 4.37, -3.863], [-8.74, 4.37, -2.318], [0.0, 4.37, -2.318], [-4.37, 4.37, -2.318], [0.0, 2.185, -0.772], [-4.37, 2.185, -0.772], [-4.37, 6.555, -0.772], [-2.185, 6.555, 0.772], [-6.555, 6.555, 0.772], [-2.185, 2.185, 0.772], [-6.555, 4.37, 2.318], [2.185, 4.37, 2.318], [-2.185, 4.37, 2.318], [0.0, 4.37, 3.863], [-4.37, 4.37, 3.863], [0.0, 0.0, 3.863], [-4.37, 2.185, 5.408], [-4.37, 6.555, 5.408], [0.0, 2.185, 5.408], [-6.55, 6.55, 6.96], [-2.186, 2.159, 6.947], [-2.179, 6.58, 6.945], [-2.155, 4.371, 8.442], [2.163, 4.359, 8.518], [-6.496, 4.373, 8.52], [4.388, 4.375, 10.005], [-4.264, 4.34, 10.048], [-0.048, 4.372, 10.068], [-4.262, 6.568, 11.528], [-0.032, 2.157, 11.576], [0.114, 6.543, 11.615], [-2.104, 7.549, 13.291], [-6.494, 6.512, 13.467], [-2.128, 1.223, 13.501], [-3.056, 2.788, 16.134], [-1.908, 5.988, 15.999], [-8.43, 4.445, 16.299], [-5.046, 5.352, 16.626], [0.2, 3.468, 15.923], [-3.724, 4.267, 19.53], [-0.001, 5.331, 18.819], [-6.41, 7.523, 18.544], [-6.999, 3.166, 18.782], [-1.076, 2.104, 18.765]]}}], "notes_on_the_results": {"notes": ["in cells 1, 2 and 3 the two interfaces together are rich in the semiconductor's anions, as the search could choose among a face's endings and add atoms; a real contact with fewer to draw on could have another barrier", "the search could add or remove atoms at the chemical potentials given, as if from a reservoir, and the interface energy includes what that gained; had the two crystals been their only source, with pure elements left over, the same cells would give 0.57 J/m², or less if those elements reacted in turn"]}, "run_times": ["structure search with the learned potential PET-MAD, 3 runs (72 to 131 atoms): 378 to 530 s each on 16 vCPUs (AMD EPYC, Intel Xeon).", "r²SCAN relaxation in our DFT code, 3 runs (72 to 131 atoms): 106 to 215 s each on 16 vCPUs (AMD EPYC, Intel Xeon).", "r²SCAN single point in our DFT code (131 atoms): 212 s on 60 vCPUs (AMD EPYC).", "r²SCAN single point in our DFT code, 2 runs (72 to 112 atoms): 52 to 71 s each on 16 vCPUs (AMD EPYC)."]}